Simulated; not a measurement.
{"formula": "Sc3Ni11Si4", "space_group": "P6_3/mmc", "property": "orbital make-up of the electronic states", "method": {"name": "r²SCAN, with Löwdin's projections of the states", "program": "our DFT code", "known_error": "In our tests on 61 crystals, our DFT code and VASP agreed within 0.05 eV on a centre and 1 point on a share nine times in ten, but another choice of orbitals often changes a share by 10 to 60% of itself, and typically moves a centre by 0.1 eV, or by 0.3 for an early metal's d and 0.7 for a metal's p."}, "notes": ["Our DFT code projects the states on free atoms' orbitals, made orthogonal by Löwdin's method, and our own script averages over energy, so counts and shares are approximate.", "A shell's centre is the mean energy of the middle 80% of its filled states, over all its element's atoms, and its marks are the means around their 10% and 90% points. Its count includes its share of the bonds, so a formally empty shell has one too.", "Energies are from the Fermi level, and states are counted down to −12 eV, or −17 for Sc 3d and Si 3p. A shell may have gaps between its marks, so its centre is a mean and needn't be a level. Weight in a distant band can pull a mark far out, and the centre too.", "Densities of states are of both spins, and are converged to about 5%, except beside narrow peaks and in dips. Those at the Fermi level are averaged over about 0.1 eV, so beside a steep edge they take in its tail.", "The rest of the states lies in shells that aren't named, such as most elements' outer s, or in no orbital, as between the atoms. Most metals' empty p shells aren't projected on, so their neighbours' counts and shares take in part of that weight.", "The d shell of Sc is wide enough to take in part of the neighbours' states, so its weight in the filled states and at the Fermi level can be too high."], "values": {"filled_shells": {"Sc 3d": {"electrons_per_atom": 2.0, "centre_eV": -2.48, "lower_mark_eV": -6.2, "upper_mark_eV": -0.4}, "Ni 3d": {"electrons_per_atom": 8.9, "centre_eV": -2.14, "lower_mark_eV": -3.9, "upper_mark_eV": -0.8}, "Si 3p": {"electrons_per_atom": 3.2, "centre_eV": -4.2, "lower_mark_eV": -6.2, "upper_mark_eV": -1.2}}, "states_at_the_fermi_level_per_eV_per_atom": 0.74, "mean_states_per_eV_per_atom_in_ranges_from_the_fermi_level": {"−1.5 to 0 eV": 1.38, "−0.3 to 0 eV": 0.76, "0 to 0.3 eV": 0.62, "0 to 1.5 eV": 0.5}, "shares_at_the_fermi_level_percent": {"Ni 3d": 60, "Sc 3d": 14, "Si 3p": 13, "the rest": 13}, "states_at_the_fermi_level_per_eV_per_atom_of_its_element": {"Sc 3d": 0.61, "Ni 3d": 0.73, "Si 3p": 0.43}}, "structure": {"cell": {"a": 7.88, "c": 8.259}, "sites": [["Sc", "6h", 0.1973, 0.3946, 0.25], ["Ni", "4f", "1/3", "2/3", 0.0018], ["Ni", "6h", 0.5613, 0.1226, 0.25], ["Ni", "12k", 0.1537, 0.3074, 0.593], ["Si", "2b", 0, 0, 0.25], ["Si", "6g", 0.5, 0, 0]], "relaxed_in": "r²SCAN", "starting_structure": "a calculated one from the Materials Project"}, "ground_state": {"method": "r²SCAN", "program": "our DFT code", "energy_above_hull_meV_per_atom": 85, "magnetic_order": "none"}, "notes_on_the_results": {"notes": ["Within 1.5 eV of the Fermi level the density of states, per eV and atom and averaged over about 0.1 eV, is highest (2.58) at −1.40 eV. Within 1.5 eV of the Fermi level it is lowest (0.32) at +1.35 eV."]}, "run_times": {"this_property": ["Our DFT code, r²SCAN single point with density of states (36 atoms, 5×5×5 k-mesh, 800-point k-mesh for the density of states): 88 s on 16 vCPUs (AMD EPYC)."]}}